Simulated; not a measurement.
{"formula": "Mg4IrIn3", "space_group": "P4/mmm", "property": "Bader charges", "method": {"name": "r²SCAN, with Bader's analysis of the density", "program": "our DFT code", "known_error": "In our tests on over 100 crystals, our DFT code's and VASP's mean charges of an element differed by 0.01 e in the median, and by about 0.3 e at most, in perchlorates, where our DFT code's match a calculation with all the electrons."}, "notes": ["Sites are numbered by element in the order of the structure's list, and are given only where an element's atoms differ by 0.05 e or more.", "A Bader charge is not an oxidation state: in a salt it's usually smaller, and in an alloy it also counts how the atoms share the space.", "Our own script averages the atoms' charges, and gives any maximum of the density on a bond between two like atoms of a non-metal or metalloid to those atoms.", "Electrons between the atoms, as in an electride, count as an atom's unless the density has a maximum there.", "The values leave out spin–orbit coupling."], "structure": {"cell": {"a": 3.174, "c": 16.33}, "sites": [["Mg", "2g", 0, 0, 0.0891], ["Mg", "2g", 0, 0, 0.3627], ["Ir", "1c", 0.5, 0.5, 0], ["In", "1d", 0.5, 0.5, 0.5], ["In", "2h", 0.5, 0.5, 0.2276]], "relaxed_in": "r²SCAN", "starting_structure": "a calculated one from the Alexandria database"}, "values": {"mean_charges_e": {"Mg": 1.5, "Ir": -2.38, "In": -1.2}, "charges_of_unlike_sites_e": {"Mg1": 1.58, "Mg2": 1.41, "In1": -1.39, "In2": -1.11}, "mean_basin_volumes_Å3": {"Mg": 7.1, "Ir": 31.4, "In": 34.9}}, "ground_state": {"method": "r²SCAN", "program": "our DFT code", "energy_above_hull_meV_per_atom": 46, "magnetic_order": "none"}, "run_times": {"this_property": ["Our DFT code, r²SCAN single point with Bader charges (8 atoms, 512 k-points): 13 s on 4 vCPUs (AMD EPYC)."]}}